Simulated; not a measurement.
{"property": "adsorption energy", "adsorbate": "Mo(CO)6", "adsorbate_name": "hexacarbonylmolybdenum", "adsorbate_formula": "C6MoO6", "surface": "bare anatase TiO₂(101)", "series": ["Adsorption of the metal carbonyls on bare anatase TiO₂(101), changing the metal", "Adsorption of compounds of Mo on bare anatase TiO₂(101), changing the ligands", "Adsorption of Mo(CO)6 on bare oxides, changing the oxide"], "definition": "The energy of the slab with one adsorbate, less those of the relaxed clean slab and the free adsorbate, so that a negative one means binding. It has no zero-point, thermal or spin–orbit term.", "method": "Plane-wave PAW DFT, with a dipole correction and Gaussian smearing of 0.01 eV, extrapolated to none. r²SCAN+rVV10 relaxed the slabs at a cutoff of 570 eV with the Γ point. rev-vdW-DF2, RPBE-D3, HSE06-D3 and ωB97M-V are self-consistent single points on those structures, at 510 eV (570 for ωB97M-V). D3 is the dftd3 library's, with zero damping for RPBE and Becke–Johnson damping for HSE06. The free adsorbate is in a box, at Γ, relaxed from a conformer that the learned potential OrbMol chose. The DFT code's cutoffs are the middle of a smooth edge, and its single points have its search for lower electronic states. The slab's runs have no spin, and that with the adsorbate was tested for a magnetic state.", "slab": "The slab was cut from the bulk crystal, with 4 corrugated layers, of which the lowest is held. Its back is bare and relaxed. Its cell has 96 O and 48 Ti, and one adsorbate on one side, which is 0.86 per nm².", "search": "The learned potential PET-MAD with D3 and another learned potential proposed poses from 240 starts and 64 further moves. DFT took a few steps in 10 trials, and went on to relax 3. The search was for the whole molecule, and didn't look for its reactions, whose products may lie much lower. Starts were put in contact, so a barrier may lie between the gas and a structure here.", "known_errors": "Against 25 measured energies of small molecules on bare MgO, TiO₂ and ZnO, r²SCAN+rVV10 passed our check. It missed them by 0.12 eV on average (20% of their mean), always binding too strongly, and changes between like cases by 0.08 eV (23%). The other methods' errors in the energies were 9% in rev-vdW-DF2, 17% in RPBE-D3, 24% in HSE06-D3 and 19% in ωB97M-V. None of those adsorbates had Mo, so this case counts as unchecked. In 76 adsorptions of molecules on silicon and, less often, its oxide and nitride, mostly weak ones, the mean differences from our values corrected to CCSD(T) were 8% (0.05 eV) for r²SCAN+rVV10, 10% for rev-vdW-DF2, 12% for ωB97M-V, 15% for RPBE-D3 and 17% for HSE06-D3. In 70 random cases, two searches that were at least as thorough as this one differed by over 0.05 eV in five (by up to 1.2 eV, or about 50%), and in a sixth only one of them found a minimum with the molecule whole. So a lower structure is missed in a few per cent or more. In 25 cases, 1.3 to 2 times the area moved the energy by 0.02 eV on average (1%), and 0.19 at most. In 27 cases on nine crystalline faces, a slab half as thick again moved it by 0.01 eV on average (1%) and 0.08 at most, but on rutile TiO₂(110) the thickness moved it by up to 0.3 eV (12%).", "adsorption_energy_eV": {"r²SCAN+rVV10": -0.88, "rev-vdW-DF2": -0.6, "RPBE-D3": -0.55, "HSE06-D3": -0.96, "ωB97M-V": -0.91}, "agreement": "The 5 functionals agree on the sign. They span 0.41 eV, or 47% of r²SCAN+rVV10's value.", "log10_of_the_desorption_rate_per_s": {"about": "Only an estimate, which takes the binding energy for the barrier. Its prefactor of 1e16 per second is assumed, and could be off by two or three powers of ten. Each 0.1 eV of error in the energy is about another, and r²SCAN+rVV10 mostly binds too strongly, so the true rate is probably higher, and may lie outside the range. A reaction may come first.", "150 °C": {"r²SCAN+rVV10": 6, "range_over_the_functionals": [5, 9]}, "300 °C": {"r²SCAN+rVV10": 8, "range_over_the_functionals": [8, 11]}}, "in_r²SCAN+rVV10": {"geometry": {"about": "A bond here is a distance within 0.4 Å of the sum of two covalent radii, or 0.3 Å with H.", "binding": "2 of its O are each bonded to 1 Ti of the surface.", "bonds_to_the_surface": {"adsorbate O (which had bonds to 1 C) to surface Ti (which had bonds to 5 O)": {"ang": [2.58, 2.58], "bond_index_ICOBI": [0.09, 0.09]}}, "height_of_its_lowest_O_over_the_outermost_O_ang": 1.59, "its_most_changed_bonds_free_and_adsorbed_ang": {"Mo–C": [[2.054, 2.028], [2.054, 2.028], [2.054, 2.071], [2.054, 2.07]]}, "largest_move_in_the_slab_but_for_H_ang": {"O": 0.04}, "shortest_distance_to_its_periodic_images_ang": 6.34}, "parts_of_the_energy_eV": {"straining_the_slab": 0.03, "straining_the_adsorbate": 0.06, "between_its_periodic_images_without_the_slab": -0.01, "joining_the_two_in_those_shapes": -0.96}, "rVV10's_term_within_the_whole_eV": -0.47, "bader_charges_e": {"net_on_the_adsorbate's_atoms": 0.0, "at_its_closest_bonds_before_and_after": {"adsorbate O (which had bonds to 1 C)": [-1.18, -1.21], "surface Ti (which had bonds to 5 O)": [2.29, 2.31]}}, "dipole_of_the_free_adsorbate_debye": 0.0, "shift_of_the_vacuum_level_on_adsorption_eV": -0.61, "structure": {"about": "In Å, from the slab's nearest atom, with z along the outward normal.", "cell_ang": [[11.325, 0.0, 0.0], [0.0, 10.247, 0.0], [0.0, 0.0, 34.0]], "adsorbate": ["Mo 1.90 0.89 4.32", "C 1.90 -0.62 5.71", "O 1.90 -1.45 6.50", "C 3.41 1.83 5.38", "O 4.26 2.34 5.93", "C 0.39 1.83 5.37", "O -0.47 2.34 5.93", "C 3.23 -0.12 3.18", "O 3.89 -0.74 2.47", "C 0.56 -0.12 3.18", "O -0.09 -0.74 2.47", "C 1.90 2.52 3.05", "O 1.90 3.49 2.44"], "nearest_atoms_of_the_slab": ["Ti 0.00 0.00 0.00", "Ti 3.79 0.00 0.00", "O 0.01 1.63 0.85", "O 3.78 1.63 0.85", "O 5.68 -0.50 0.17", "O -1.89 -0.50 0.17", "Ti 1.89 5.12 0.01", "O 1.90 -0.49 0.20", "O 1.89 3.18 -0.59", "O 3.79 4.62 0.20", "O 0.00 4.62 0.20", "O 0.01 -1.95 -0.56", "O 3.78 -1.95 -0.56", "O 1.89 6.74 0.87", "Ti 3.78 2.79 -0.58", "Ti 0.01 2.79 -0.58", "O 5.67 -3.52 0.85", "O -1.88 -3.52 0.85", "Ti 5.67 -2.35 -0.57", "Ti -1.88 -2.35 -0.57"]}}, "orbital_levels_from_the_vacuum_eV": {"about": "A thin slab's edges differ from a thick crystal's, and may be those of either face. An empty level within 1.2 eV of the vacuum is left out.", "r²SCAN+rVV10": {"clean_slab_over_the_whole_zone": {"highest_filled": -7.73, "lowest_empty": -4.96}, "free_adsorbate": {"highest_filled": -6.56, "lowest_empty": -2.65}, "clean_slab_on_the_mesh": {"highest_filled": -7.85, "lowest_empty": -4.96}, "with_the_adsorbate_on_the_mesh": {"highest_filled": -6.65, "lowest_empty": -4.36, "shares_of_those_on_the_adsorbate": [0.99, 0.0]}}, "HSE06": {"clean_slab_over_the_whole_zone": {"highest_filled": -8.46, "lowest_empty": -4.55}, "free_adsorbate": {"highest_filled": -6.91, "lowest_empty": -2.27}, "clean_slab_on_the_mesh": {"highest_filled": -8.58, "lowest_empty": -4.55}, "with_the_adsorbate_on_the_mesh": {"highest_filled": -6.98, "lowest_empty": -3.96, "shares_of_those_on_the_adsorbate": [0.99, 0.0]}}}, "runs_below": "They are those on the slab with its adsorbate, and any that ran out of memory. The references' had like inputs, and are left out with their warnings. The first steps were stopped after six on purpose, which the DFT code can call a failure.", "run_times": ["relaxations with a learned potential, and not DFT (157 atoms): 29 s on one shared H100.", "search for poses with the learned potential PET-MAD-S 1.6.0 and D3 (157 atoms): 3,269 s on 16 vCPUs (AMD EPYC).", "r²SCAN+rVV10 first steps from several poses in the DFT code, 3 runs (157 atoms): 331 to 540 s each on 8 vCPUs (AMD EPYC, Intel Xeon).", "r²SCAN+rVV10 relaxation, 3 runs (157 atoms): 282 to 413 s each on 8 vCPUs (AMD EPYC).", "r²SCAN+rVV10 single point, 2 runs (157 atoms): 282 to 383 s each on 8 vCPUs (AMD EPYC).", "rev-vdW-DF2 and RPBE single points (157 atoms): 79 s on 8 vCPUs (AMD EPYC).", "HSE06 single point (157 atoms): 17 s on one H200.", "ωB97M-V single point (157 atoms): 39 s on one H100."]}